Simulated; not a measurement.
{"formula": "Zn3BeO4", "space_group": "Pmn2_1", "property": "band gap's change with temperature", "method": {"name": "the non-adiabatic theory of Allen, Heine and Cardona, with r²SCAN's electrons and harmonic phonons from displaced atoms in a supercell, and a learned potential's thermal expansion", "program": "VASP 6.6.1, with our DFT code for the Born charges, the electronic permittivity and the expansion's effect on the gap; UPET 0.3.1 for the learned potentials; phonopy 4.13.0 to test the phonons; and our own scripts for the force constants, the longest polar waves, Fröhlich's estimate and the expansion", "known_error": "In our tests on tetrahedral group IV, III–V and II–VI semiconductors, 12 slopes near 300 K were typically 12% off measurement, mostly too gentle, and 15 zero-point shifts 40% off (most against the values in Miglio et al., arXiv:2011.12765), mostly too large in size, but other crystals may err far more: in LiH the method missed nearly all of the gap's measured fall from 0 to 300 K."}, "notes": ["Each shift, and each change of the cell, is from the static crystal, whose atoms are at rest. A band edge's shift is positive upward in energy. The edges' wave vectors are the ground state's, and a real or warm crystal may order its valleys otherwise. Excitons, spin–orbit coupling and the phonons' anharmonicity are left out.", "The thermal expansion is by the quasi-harmonic approximation to first order, in the learned potential PET-OMAD, on a structure that the potential relaxed and DFT didn't. Its strains are put on the cell that is given, and DFT gives their effect on the gap.", "Such potentials' expansions are typically 10 to 20% off measurement, and sometimes far more, and they often err on which axis expands more.", "The phonons were calculated in one supercell, of 64 atoms and with one wave vector for its electrons, and interpolated to a mesh of 12×14×14, with a correction for longer polar waves.", "A broadening of the levels by 20 meV leaves the polar phonons' part of the slope unsure by about 20%, and usually too steep.", "The interpolation has the atoms' dipoles but not their quadrupoles, which overstates the piezoelectric coupling to sound, and can steepen the gap's fall by a few hundredths of a meV/K.", "Fröhlich's binding, αħω, is what the field of the polar phonons alone would give a carrier at its band edge, and is only for comparison. Its mass is the square of the mean of √m over directions and over the edge's bands, a polar phonon's energy from the edge.", "The gap at 300 K is the ground state's gap plus the shift, so it has that gap's error.", "The remaining notes are on the crystal's structure and ground state.", "The gap of an oxide of Zn, Cd, In or tetravalent Sn in r²SCAN is often half the real one."], "caution": "The crystal's structure or ground state is in some doubt; see the notes after the results.", "values": {"slope_at_300_K_meV_per_K": -0.42, "zero_point_shift_meV": -343, "shift_at_300_K_meV": -406, "change_from_0_to_300_K_meV": -63, "band_gap_at_300_K_in_r²SCAN_eV": 1.81, "by_vibrations_at_a_fixed_lattice": {"slope_at_300_K_meV_per_K": -0.38, "zero_point_shift_meV": -318, "shift_at_300_K_meV": -376}, "by_thermal_expansion": {"slope_at_300_K_meV_per_K": -0.04, "zero_point_shift_meV": -25, "shift_at_300_K_meV": -30}, "valence_edge_at_a_fixed_lattice": {"at": "Γ", "slope_at_300_K_meV_per_K": 0.2, "zero_point_shift_meV": 201, "shift_at_300_K_meV": 230}, "conduction_edge_at_a_fixed_lattice": {"at": "Γ", "slope_at_300_K_meV_per_K": -0.18, "zero_point_shift_meV": -117, "shift_at_300_K_meV": -146}, "frohlich_coupling": {"hole": 2.7, "electron": 1.0}, "frohlich_binding_meV": {"hole": 208, "electron": 82}, "frohlich_mass_m_e": {"hole": 1.9, "electron": 0.3}, "mean_electronic_permittivity": 3.8, "mean_static_permittivity": 8.5, "mean_polar_phonon_meV": 78, "mean_phonon_meV": 48, "rms_displacement_along_one_axis_pm": {"Be": {"0 K": 5.9, "300 K": 7.5}, "O": {"0 K": 5.2, "300 K": 7.4}, "Zn": {"0 K": 4.1, "300 K": 7.8}}, "volume_change_in_a_learned_potential_percent": {"0 K": 0.98, "300 K": 1.22}, "axes_change_at_300_K_in_a_learned_potential_percent": {"a": 0.49, "b": 0.37, "c": 0.36}}, "structure": {"cell": {"a": 6.163, "b": 5.35, "c": 5.011}, "sites": [["Zn", "2a", 0, 0.1536, 0], ["Zn", "4b", 0.2476, 0.3283, 0.4979], ["Be", "2a", 0, 0.8273, 0.4966], ["O", "2a", 0, 0.1199, 0.6066], ["O", "2a", 0, 0.8229, 0.1689], ["O", "4b", 0.2231, 0.6817, 0.6047]], "relaxed_in": "r²SCAN", "starting_structure": "a calculated one from the Alexandria database"}, "ground_state": {"method": "r²SCAN", "program": "our DFT code", "energy_above_hull_meV_per_atom": 23, "band_gap_eV": 2.22, "magnetic_order": "none"}, "notes_on_the_results": {"notes": ["A second learned potential, PET-MAD, gives its own expansion, likewise of a structure that it relaxed, which moves the gap by −22 meV at 0 K and −25 meV at 300 K, with a slope of −0.032 meV/K.", "Halving that mesh moves the shifts at 0 and 300 K by 23 and 12 meV, and the slope by 0.06 meV/K.", "In VASP's runs for the vibrations, the gap between the wave vectors of the ground state's edges is 2.22 eV before any shift.", "The remaining notes are on the crystal's structure and ground state.", "Learned potentials relaxed some other structures of this formula and put them higher, and DFT didn't calculate them, so one may still be lower."]}, "run_times": {"this_property": ["Our DFT code, r²SCAN single point, 8 runs (16 atoms): from 18 s (96 k-points) to 35 s (240 k-points) on 4 vCPUs (Intel Xeon), summing to 3.7 min.", "Our DFT code, r²SCAN DFPT permittivity and Born charges with their ground state (16 atoms, 96 k-points, further k-points of its own for the field's response): 24 s on 16 vCPUs (AMD EPYC).", "The learned potential PET-OMAD, relaxation, and quasi-harmonic phonons in supercells (16-atom unit cell): 2.6 min on 4 vCPUs (Intel Xeon).", "Our DFT code, r²SCAN single point with band energies, 7 runs (16 atoms, bands at 57 k-points): from 18 s (54 k-points) to 28 s (72 k-points) on 4 vCPUs (Intel Xeon), summing to 2.7 min.", "The learned potential PET-MAD, relaxation, and quasi-harmonic phonons in supercells (16-atom unit cell): 2.7 min on 4 vCPUs (AMD EPYC)."]}}